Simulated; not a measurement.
{"material": "amorphous SiO₂/largely crystalline HfO₂ with an oxide layer of 50% Li and 50% U", "family": "dipole layers between amorphous silica and largely crystalline hafnia", "design": {"dopant": "Li", "codopant": "U", "share": 50}, "added_cations_1e14_per_cm2": {"Li": 3.63, "U": 3.63}, "method": "Learned potentials made this structure. NEP89 quenched the two films, and PET-MAD relaxed them, and then, with every mass set to 25 u, melted the middle of the stack at 5000 K, held it at 3200 K for 4.5 ps, cooled it to 1400 K in 9 ps and then to 100 K, and relaxed it. r²SCAN at 500 eV (PAW, Γ point, dipole correction) then relaxed it for up to 12 steps, towards 0.12 eV/Å. Atoms tagged 0 stayed where the potentials put them, and those tagged 2 moved as one body. The undoped stacks' and crystalline oxides' values were calculated beforehand in the DFT code, with the same PAW files. A threshold shift is the vacuum step of a blank, which is the same stack with a layer of HfO₂, less this stack's.", "check_against_measurements": "This method missed its check: for six elements, differences between mean shifts were 0.32 V off, where 0.25 was allowed and predicting no change gives 0.44. That supports a large change's direction, and not its size. The other quantities are unchecked. No measured shift was compared for Li. No measured shift was compared for U.", "limits": "There is no silicon channel, gate metal or fixed charge, and the layer was put at the interface by hand. The potentials have no explicit long-range electrostatics. PET-MAD's energies favour large dipoles more than r²SCAN's do, so it probably exaggerates differences between layers. The slab's free faces can set its gap. The melt's height is fixed by an assumed volume for each oxide, which the added thickness mostly repeats.", "note": "This is one small glass. Its step scatters from glass to glass by 0.6 to 1.2 V, depending on the layer, so only the mean of many is a prediction. A state's shares are as the DFT code divides it among the atoms, and another division would give other shares.", "zero_of_the_shifts": "The blank only adds HfO₂ to HfO₂, which should shift nothing, yet its vacuum step lies 0.26 ± 0.05 V from that of the stack with no layer, for an unknown cause. So the zero of these shifts is unsure by about that much, and those from the blank were mostly more negative than the measured ones.", "threshold_shift_of_all_cells_V": {"mean": -0.603, "standard_error": 0.077, "cells": 122, "mean_from_the_stack_with_no_layer": -0.338}, "r2SCAN": {"vacuum_step_hafnia_less_silica_eV": -0.146, "slab_gap_eV": 1.182, "highest_filled_state_shares": {"Si": 0.0, "O": 0.96, "Hf": 0.04, "U": 0.0, "Li": 0.0}, "lowest_empty_state_shares": {"Si": 0.0, "O": 0.11, "Hf": 0.01, "U": 0.88, "Li": 0.0}, "threshold_shift_V": -1.398, "largest_force_left_eV_per_angstrom": 0.081, "dopants": {"Li": {"effective_coordination_number": 3.32, "oxygen_bond_angstrom": 1.96, "share_of_its_oxygens_on_Si": 0.21, "share_of_its_oxygens_on_Hf": 0.79}, "U": {"effective_coordination_number": 3.31, "oxygen_bond_angstrom": 1.933, "share_of_its_oxygens_on_Si": 0.07, "share_of_its_oxygens_on_Hf": 0.5}}, "Si_O_Si_bridges": 42, "oxygens_on_one_Si": 12, "O_O_bonds": 0}, "structure_from_the_learned_potentials": {"cell_angstrom": [10.5, 10.5, 29.0], "elements": "Si O Si Si Si O O O O Si O O Si O O O O O Si O O Si O O Si Si O Si O Si O O O O Si O O Si O Si O O O Si Si O Si Si Si O Si O O O Si O O O O O O O O Si O O O O O Si O O Hf O Hf O O O O O O Hf O O O Hf Hf O Hf O O Hf Hf Hf O O Hf O Hf O O Hf Hf Hf O Hf O O O Hf O O Hf Hf Hf O O O O O O Hf O O Hf O O O O O O O O O O Hf O O Hf Hf O O O O O O O O O U O Li O Li U Li O O O Li U O U O O O", "tags": "0000100111000100000111001101100111011011100001101100001110011011110010002212121222122121222221112111211221222211221221211221112222211111121111111111111111111111111111", "positions_angstrom": [[8.664, 9.329, 6.335], [10.185, 8.838, 6.274], [7.684, 6.596, 6.188], [7.259, 2.282, 8.614], [7.876, 8.64, 11.749], [2.057, 10.131, 6.256], [5.978, 1.662, 7.821], [1.11, 5.271, 10.012], [2.578, 6.348, 11.851], [2.857, 2.427, 9.146], [9.453, 3.037, 5.342], [3.985, 9.291, 7.732], [4.941, 5.082, 6.362], [9.896, 10.037, 9.484], [10.035, 4.465, 7.591], [1.264, 8.725, 8.32], [8.048, 9.364, 7.855], [1.68, 3.224, 8.388], [7.469, 8.053, 8.655], [1.728, 1.255, 12.864], [3.339, 7.373, 9.536], [2.021, 2.131, 18.983], [6.226, 5.941, 5.845], [8.746, 0.332, 5.725], [5.329, 4.416, 9.317], [2.051, 6.734, 10.388], [8.416, 2.32, 7.499], [9.113, 0.539, 10.509], [4.208, 3.252, 9.396], [5.539, 1.998, 6.275], [4.389, 0.881, 6.004], [5.4, 6.392, 13.153], [0.808, 7.791, 10.544], [7.874, 1.351, 9.828], [3.386, 0.126, 7.046], [2.292, 2.256, 10.657], [1.314, 7.334, 14.512], [2.026, 5.938, 6.209], [8.728, 10.038, 11.72], [4.89, 9.722, 11.914], [6.801, 3.721, 9.169], [6.88, 1.986, 5.352], [7.811, 8.13, 5.587], [4.512, 8.522, 9.033], [0.859, 4.606, 8.505], [10.27, 1.57, 11.045], [1.329, 1.123, 11.349], [1.22, 8.806, 6.699], [4.974, 7.769, 13.96], [5.41, 5.262, 10.704], [9.922, 4.499, 5.962], [8.8, 5.603, 5.566], [1.813, 5.718, 7.81], [5.887, 7.891, 8.514], [5.761, 5.022, 12.298], [8.447, 1.518, 19.22], [6.407, 9.171, 12.164], [4.932, 5.23, 7.965], [3.539, 5.602, 5.743], [1.679, 10.219, 10.619], [0.869, 4.52, 15.525], [0.9, 5.006, 5.445], [4.667, 9.491, 10.311], [0.755, 9.203, 9.753], [7.878, 8.056, 10.208], [8.39, 7.51, 12.769], [4.967, 3.49, 6.051], [1.839, 7.519, 5.956], [8.945, 6.172, 15.571], [8.409, 1.913, 5.928], [7.998, 6.759, 7.803], [3.024, 1.074, 8.289], [6.239, 5.217, 22.133], [7.35, 3.467, 21.842], [8.674, 9.9, 19.162], [10.072, 10.465, 21.645], [7.34, 4.736, 12.617], [7.681, 1.718, 23.656], [10.13, 1.07, 15.758], [4.872, 1.715, 23.608], [10.071, 3.46, 21.64], [3.574, 10.464, 23.231], [9.028, 3.579, 14.427], [2.102, 10.464, 21.839], [7.352, 10.469, 21.843], [4.529, 8.773, 16.646], [0.987, 1.714, 22.122], [2.345, 2.138, 15.048], [0.989, 8.714, 22.124], [2.43, 8.715, 23.654], [2.43, 1.717, 23.647], [8.826, 3.464, 23.229], [0.989, 5.213, 22.122], [9.457, 3.249, 19.559], [7.599, 10.147, 17.598], [3.502, 4.825, 15.811], [6.24, 8.719, 22.131], [3.998, 7.234, 15.191], [6.613, 1.404, 17.929], [6.762, 5.228, 17.523], [4.823, 10.467, 21.648], [7.022, 6.858, 19.14], [2.22, 6.59, 19.272], [8.826, 10.467, 23.231], [7.683, 5.216, 23.658], [3.538, 2.188, 13.326], [10.124, 1.715, 23.601], [4.873, 5.216, 23.607], [2.101, 6.964, 21.84], [6.236, 1.718, 22.132], [4.931, 2.927, 17.563], [8.699, 5.103, 19.337], [3.575, 6.964, 23.232], [3.572, 3.464, 23.231], [9.586, 5.762, 17.389], [10.069, 6.963, 21.641], [4.873, 8.714, 23.604], [2.693, 0.67, 18.762], [2.43, 5.214, 23.653], [6.302, 4.486, 15.107], [5.998, 1.998, 19.819], [8.829, 6.965, 23.232], [7.683, 8.721, 23.658], [3.125, 8.021, 17.954], [4.884, 3.641, 19.575], [6.067, 5.253, 20.052], [4.822, 6.965, 21.648], [10.124, 5.213, 23.597], [4.822, 3.465, 21.649], [2.102, 3.466, 21.836], [10.125, 8.71, 23.6], [8.827, 7.402, 18.392], [0.112, 5.395, 12.919], [7.11, 8.688, 19.968], [0.661, 2.042, 19.836], [8.836, 5.729, 13.648], [0.972, 5.263, 20.058], [7.351, 6.968, 21.848], [3.564, 1.482, 16.52], [1.754, 9.53, 18.176], [3.054, 3.071, 19.689], [5.702, 7.461, 17.688], [7.433, 1.239, 13.658], [10.345, 9.852, 18.163], [5.063, 3.626, 12.8], [5.145, 0.19, 17.161], [2.46, 4.101, 13.197], [1.401, 8.383, 19.86], [3.786, 5.342, 18.492], [6.918, 2.797, 14.38], [4.104, 8.68, 12.919], [2.06, 4.629, 17.133], [2.827, 10.049, 16.384], [9.879, 6.507, 19.951], [2.019, 5.836, 13.865], [7.444, 9.621, 15.69], [1.898, 2.623, 17.425], [7.387, 2.271, 16.359], [4.81, 1.882, 14.905], [0.966, 4.234, 11.647], [0.22, 2.74, 15.609], [4.507, 0.726, 12.308], [5.071, 5.259, 16.72], [9.894, 3.668, 17.605], [5.912, 8.677, 14.962], [0.982, 6.286, 17.704]]}, "structure_after_r2SCAN": {"cell_angstrom": [10.5, 10.5, 29.0], "elements": "Si O Si Si Si O O O O Si O O Si O O O O O Si O O Si O O Si Si O Si O Si O O O O Si O O Si O Si O O O Si Si O Si Si Si O Si O O O Si O O O O O O O O Si O O O O O Si O O Hf O Hf O O O O O O Hf O O O Hf Hf O Hf O O Hf Hf Hf O O Hf O Hf O O Hf Hf Hf O Hf O O O Hf O O Hf Hf Hf O O O O O O Hf O O Hf O O O O O O O O O O Hf O O Hf Hf O O O O O O O O O U O Li O Li U Li O O O Li U O U O O O", "tags": "0000100111000100000111001101100111011011100001101100001110011011110010002212121222122121222221112111211221222211221221211221112222211111121111111111111111111111111111", "positions_angstrom": [[8.664, 9.329, 6.335], [10.185, 8.838, 6.274], [7.684, 6.596, 6.188], [7.259, 2.282, 8.614], [7.839, 8.663, 11.739], [2.057, 10.131, 6.256], [5.978, 1.662, 7.821], [1.104, 5.264, 10.01], [2.526, 6.385, 11.877], [2.855, 2.422, 9.146], [9.453, 3.037, 5.342], [3.985, 9.291, 7.732], [4.941, 5.082, 6.362], [9.873, 10.026, 9.461], [10.035, 4.465, 7.591], [1.264, 8.725, 8.32], [8.048, 9.364, 7.855], [1.68, 3.224, 8.388], [7.469, 8.053, 8.655], [1.651, 1.183, 12.828], [3.331, 7.384, 9.551], [1.758, 1.99, 18.839], [6.226, 5.941, 5.845], [8.746, 0.332, 5.725], [5.319, 4.405, 9.301], [2.036, 6.741, 10.396], [8.416, 2.32, 7.499], [9.096, 0.528, 10.488], [4.211, 3.232, 9.378], [5.539, 1.998, 6.275], [4.389, 0.881, 6.004], [5.326, 6.398, 13.072], [0.769, 7.776, 10.524], [7.85, 1.342, 9.825], [3.386, 0.126, 7.046], [2.289, 2.238, 10.659], [1.088, 7.258, 14.501], [2.026, 5.938, 6.209], [8.737, 10.034, 11.71], [4.863, 9.76, 11.868], [6.8, 3.723, 9.164], [6.88, 1.986, 5.352], [7.811, 8.13, 5.587], [4.512, 8.522, 9.033], [0.859, 4.606, 8.505], [10.253, 1.578, 10.981], [1.297, 1.099, 11.305], [1.22, 8.806, 6.699], [4.822, 7.736, 13.871], [5.348, 5.288, 10.651], [9.922, 4.499, 5.962], [8.8, 5.603, 5.566], [1.813, 5.718, 7.81], [5.887, 7.891, 8.514], [5.652, 5.019, 12.243], [8.219, 1.384, 19.06], [6.384, 9.236, 12.126], [4.932, 5.23, 7.965], [3.539, 5.602, 5.743], [1.66, 10.207, 10.575], [0.664, 4.519, 15.468], [0.9, 5.006, 5.445], [4.668, 9.533, 10.265], [0.725, 9.187, 9.74], [7.87, 8.062, 10.206], [8.313, 7.52, 12.759], [4.967, 3.49, 6.051], [1.839, 7.519, 5.956], [8.743, 6.132, 15.486], [8.409, 1.913, 5.928], [7.998, 6.759, 7.803], [3.024, 1.074, 8.289], [5.955, 5.081, 21.962], [7.067, 3.331, 21.672], [8.456, 9.715, 18.99], [9.788, 10.329, 21.474], [7.226, 4.708, 12.536], [7.397, 1.582, 23.486], [9.999, 1.039, 15.635], [4.588, 1.578, 23.438], [9.787, 3.324, 21.47], [3.291, 10.328, 23.061], [8.877, 3.526, 14.311], [1.818, 10.328, 21.669], [7.068, 10.333, 21.673], [4.327, 8.695, 16.562], [0.703, 1.578, 21.951], [2.198, 2.148, 14.956], [0.705, 8.578, 21.954], [2.146, 8.579, 23.484], [2.146, 1.581, 23.477], [8.543, 3.328, 23.059], [0.705, 5.077, 21.952], [9.204, 3.129, 19.411], [7.38, 10.019, 17.435], [3.314, 4.748, 15.694], [5.956, 8.582, 21.96], [3.783, 7.175, 15.03], [6.421, 1.282, 17.812], [6.567, 5.088, 17.398], [4.539, 10.331, 21.478], [6.834, 6.702, 19.04], [2.015, 6.518, 19.201], [8.542, 10.331, 23.061], [7.399, 5.079, 23.488], [3.417, 2.193, 13.242], [9.84, 1.579, 23.431], [4.589, 5.08, 23.437], [1.817, 6.828, 21.67], [5.952, 1.582, 21.962], [4.721, 2.835, 17.417], [8.475, 5.016, 19.181], [3.291, 6.827, 23.062], [3.289, 3.328, 23.061], [9.431, 5.694, 17.275], [9.786, 6.827, 21.47], [4.589, 8.578, 23.434], [2.426, 0.532, 18.606], [2.146, 5.078, 23.483], [6.125, 4.434, 14.989], [5.75, 1.866, 19.665], [8.545, 6.829, 23.062], [7.399, 8.585, 23.488], [2.952, 7.924, 17.865], [4.623, 3.501, 19.43], [5.807, 5.113, 19.883], [4.538, 6.829, 21.478], [9.841, 5.076, 23.427], [4.538, 3.329, 21.479], [1.818, 3.33, 21.666], [9.841, 8.574, 23.43], [8.634, 7.332, 18.287], [-0.014, 5.377, 12.848], [6.854, 8.545, 19.804], [0.39, 1.913, 19.668], [8.699, 5.699, 13.578], [0.74, 5.143, 19.875], [7.067, 6.832, 21.678], [3.37, 1.394, 16.411], [1.51, 9.389, 17.988], [2.793, 2.938, 19.527], [5.477, 7.279, 17.551], [7.313, 1.166, 13.626], [10.115, 9.748, 17.967], [4.899, 3.646, 12.705], [4.925, 0.093, 17.071], [2.27, 4.074, 13.105], [1.142, 8.294, 19.705], [3.529, 5.216, 18.334], [6.771, 2.73, 14.31], [4.044, 8.706, 12.819], [1.922, 4.548, 17.132], [2.636, 9.948, 16.228], [9.668, 6.389, 19.793], [1.86, 5.799, 13.845], [7.331, 9.44, 15.58], [1.671, 2.512, 17.288], [7.203, 2.228, 16.273], [4.668, 1.819, 14.804], [0.847, 4.201, 11.622], [0.064, 2.714, 15.508], [4.456, 0.763, 12.227], [4.881, 5.194, 16.619], [9.717, 3.587, 17.468], [5.746, 8.594, 14.911], [0.797, 6.274, 17.586]]}, "run_times": ["melt and quench of 2 cells with the learned potential PET-MAD, 64 runs (166 atoms): 2,204 to 5,526 s each on 4 vCPUs (AMD EPYC, Intel Xeon).", "r²SCAN relaxation, 127 runs (166 atoms): 460 to 5,782 s each on 16 vCPUs (AMD EPYC, Intel Xeon).", "HSE06 single point, 4 runs (166 atoms): 668 to 1,312 s each on 16 vCPUs (AMD EPYC, Intel Xeon)."]}